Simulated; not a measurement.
{"formula": "C6H16Cl2GeN8", "space_group": "C2/c", "property": "refractive index and optical absorption", "method": {"name": "r²SCAN+rVV10 by independent particles, moved to HSE06's gap, without excitons, local fields, phonons or spin–orbit coupling", "program": "dft", "known_error": "In our tests on three crystals of molecules or rare-gas atoms the refractive index was 6 to 9% too high, partly because their relaxed cells are denser than the measured ones."}, "notes": ["Local fields, which are strong in a molecule or a molecular ion, would lower the index most along its bonds, and can halve the birefringence.", "The onsets rest on HSE06's gap, which is too narrow in such crystals, and leave out excitons, which lower a real edge and so take back much of that error, or reverse it. In our two tests, that gap lay 0.3 and 0.4 eV above the measured edge of absorption.", "Coordinates of k are in the reciprocal axes of the conventional cell.", "The remaining notes are on the crystal's structure and ground state.", "r²SCAN makes azides too stable beside N₂. So an azide can seem stable though the real one would release energy by giving off N₂.", "In a crystal of molecules, the gap in r²SCAN+rVV10 was typically 35 to 45% narrower than by G₀W₀ in our tests."], "structure": {"cell": {"a": 8.318, "b": 13.149, "c": 12.175, "beta": 108.37}, "sites": [["Ge", "4e", 0, 0.148, 0.25], ["C", "8f", 0.0616, 0.0662, 0.8105], ["C", "8f", 0.1896, 0.4851, 0.7195], ["C", "8f", 0.2492, 0.0413, 0.4567], ["N", "8f", 0.0791, 0.1402, 0.1143], ["N", "8f", 0.0862, 0.2199, 0.0668], ["N", "8f", 0.0956, 0.293, 0.0189], ["N", "8f", 0.1694, 0.0267, 0.33], ["H", "8f", -0.005, 0.0658, 0.8747], ["H", "8f", 0.1064, 0.454, 0.1728], ["H", "8f", 0.1212, 0.4133, 0.7086], ["H", "8f", 0.1421, 0.1337, 0.8251], ["H", "8f", 0.1509, 0.0507, 0.4968], ["H", "8f", 0.1757, 0.4737, 0.0088], ["H", "8f", 0.171, 0.3914, 0.5283], ["H", "8f", 0.2376, 0.504, 0.8106], ["Cl", "8f", 0.2039, 0.2667, 0.3326]], "relaxed_in": "r²SCAN+rVV10", "starting_structure": "a measured one from the Crystallography Open Database"}, "values": {"refractive_index_at_long_wavelengths": 1.75, "electronic_permittivity": 3.05, "refractive_index_at_589_nm": 1.78, "refractive_index_at_589_nm_by_polarisation": {"nearly perpendicular to the bc plane": 1.66, "at 8° from c": 1.77, "along b": 1.9}, "birefringence_at_long_wavelengths": 0.219, "birefringence_at_589_nm": 0.24, "abbe_number": 33, "onset_of_direct_absorption_at_1_per_μm_eV": 4.44, "onset_above_band_gap_eV": 0.07, "onset_of_direct_absorption_at_10_per_μm_eV": 4.91, "direct_absorption_at_589_nm_per_μm": 0, "efficiency_of_an_ideal_solar_cell_0.5_μm_thick_by_direct_absorption_percent": 0.0}, "ground_state": {"method": "r²SCAN+rVV10", "program": "dft", "energy_above_hull_meV_per_atom": 288, "magnetic_order": "none"}, "notes_on_the_results": {"notes": ["Every transition is moved up by 0.96 eV, which makes the least direct gap 4.42 eV, as in HSE06. The band gap in HSE06 is 4.37 eV, and without phonons nothing is absorbed between the two.", "The transition across r²SCAN+rVV10's least direct gap, at the zone-boundary point k = (0, 1, 0), is forbidden or nearly so: its Kane energy 2|p|²/m is under 0.01 eV. The first transition at that point whose mean Kane energy is 1 eV or more lies 2.36 eV higher.", "The polarisations' onsets lie close together: their spread, from where one reaches 1 per μm to where all do, is 0.04 eV.", "Up to 11 eV, the mean ε₂, smoothed by 0.1 eV, has peaks of 1.4 at 5.3 eV, 0.87 at 6.1 eV, 6.6 at 6.9 eV and 2.6 at 7.8 eV."]}, "run_times": {"this_property": ["HSE06 single point with band energies (66 atoms, 12 k-points, bands at 4 k-points): 95 s on 16 vCPUs (Intel Xeon).", "r²SCAN+rVV10 single point with independent-particle optics (66 atoms, 30 k-points, 264 bands, k·p interpolation between the k-points): 61 s on 16 vCPUs (Intel Xeon).", "r²SCAN+rVV10 single point with independent-particle optics (66 atoms, 30 k-points, 1 k-point for the optics, 92 empty bands): 27 s on 16 vCPUs (Intel Xeon).", "Together these used 49 vCPU-minutes."]}}